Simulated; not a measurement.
{"formula": "Sm2O3", "space_group": "C2/m", "property": "a lanthanide's 4f levels, the gap with them, and whether a valence holds", "method": {"name": "r²SCAN+U on the 4f shell, starting from the crystal as relaxed in r²SCAN", "program": "our DFT code", "settings": {"U": 5, "valence": 3}, "run_in": "r²SCAN+U, with Sm³⁺ and U = 5 eV", "in_general": "The crystal is recalculated, unmoved, with U on the 4f electrons, their spins usually parallel, without spin–orbit coupling or multiplets. Gaps are mostly too narrow: at U = 5 eV, EuO gets 0.3 eV in its measured cell, against 0.9 measured (Steeneken, arXiv:1203.6771), and less if relaxed without U. Trivalent ions' 4f levels lie 1.5 to 2.5 eV too low against anions' states, which widens Ce³⁺'s gaps. Our DFT code or VASP gives the states and their weights on the 4f shell, and our own scripts steer the shell to its valence and read the levels from those weights.", "caveats": ["Against an anion's states this method often puts a trivalent ion's 4f levels 1.5 to 2.5 eV too low, as measured gaps show.", "The U of 5 eV was chosen here among published values, partly by the measured gaps of the lanthanides' sesquioxides, which may have included this crystal.", "Our PAW files hold the 4f electrons of Sm in the core, as those of a trivalent ion, so its 4f moments and levels are left out unless a method treats that shell by name."]}, "values": {"band_gap_with_the_4f_electrons_by_r²SCAN+U_in_eV": 3.19, "position_of_the_highest_filled_4f_level_by_r²SCAN+U_in_eV": -2.7, "position_of_the_lowest_empty_4f_level_by_r²SCAN+U_in_eV": 3.3, "whether_the_4f_shell_keeps_its_valence_in_r²SCAN+U": true}, "structure": {"cell": {"a": 14.233, "b": 3.614, "c": 8.856, "beta": 99.92}, "sites": [["Sm", "4i", 0.1348, 0, 0.4879], ["Sm", "4i", 0.1904, 0, 0.1377], ["Sm", "4i", 0.4663, 0, 0.188], ["O", "2a", 0, 0, 0], ["O", "4i", 0.027, 0, 0.6558], ["O", "4i", 0.2963, 0, 0.3744], ["O", "4i", 0.3248, 0, 0.0279], ["O", "4i", 0.3712, 0, 0.7155]], "relaxed_in": "r²SCAN", "starting_structure": "a measured one from the Crystallography Open Database"}, "notes_on_the_results": {"notes": ["4f levels: our DFT code calculated the crystal again in r²SCAN+U, with U − J = 5 eV on Sm's 4f electrons, which are in the valence, without spin–orbit coupling and without moving an atom. It started Sm as Sm³⁺, 4f⁵, with all 4f spins parallel. Its U acts on the neutral atom's orbitals, made orthogonal to their neighbours'.", "The shell keeps that count. Its empty orbitals take 0.13 electrons more, by mixing with the neighbours' states.", "The highest filled 4f level is centred 2.7 eV below the top of the filled states that are less than half 4f, and the lowest empty one 3.3 eV above that top. Against an anion's states this method often puts a trivalent ion's 4f levels 1.5 to 2.5 eV too low, as measured gaps show.", "Band gap with the 4f electrons: 3.19 eV, from states that are 7% 4f to states that are 82% 4f. Between the states that are less than half 4f, it is about 4.3 eV.", "The spin moment on Sm, by Hirshfeld's partition, is 5.05 μB, and the net spin moment 10.00 μB per formula unit. By Hund's rules the free ion has an orbital moment too, which is left out here, and which opposes the spin, for J = 5/2 and gJ = 0.71 μB.", "Which orbitals start filled was chosen by a search in PBEsol+U, which doesn't prove that no filling is lower.", "That search and a first r²SCAN+U run were in our DFT code. The final run began from the first one's filling, and was free to descend from it to a nearby lower state.", "Our comparisons with measurement were made on an earlier build, with other PAW data, and haven't been repeated on this one."]}, "run_times": {"this_calculation": ["Our DFT code, r²SCAN+U ground state and band edges, after a search of 4f occupations in PBEsol+U (15 atoms, 36 k-points, spin-polarised): 3.2 min on 16 vCPUs (AMD EPYC).", "Our DFT code, r²SCAN+U ground state and band edges, from the first run's 4f occupations (15 atoms, 36 k-points, spin-polarised): 7.8 min on 16 vCPUs (Intel Xeon).", "Together these used 2.9 vCPU-hours."]}}